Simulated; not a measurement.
{"formula": "Ba3Mg2In7", "space_group": "R-3m", "property": "optical response and colour of a metal", "method": {"name": "r²SCAN", "program": "dft", "known_error": "In our tests on 21 metals, its reflectance near 633 nm missed the measured one by 4 percentage points in the median, but by 19 to 28 in copper, TiN and AuAl₂, and in an earlier test by 38 in VN."}, "notes": ["The spectrum is that of independent particles, without local fields or spin–orbit coupling. The free electrons' damping isn't calculated, but taken as 0.1 eV. The transitions between bands are smeared by 0.1 eV, and their lifetimes, which would smooth peaks and dips, are left out.", "A reflectance is a flat surface's at normal incidence, and the colour is that of its mirror reflection in daylight. They and ε are means over polarisations. The film is free-standing and has that mean ε, and the sunlight is AM1.5G. The sphere is far smaller than the wavelength, and a value for a range is a mean over photon energy.", "The lowest plasmon is taken as the first energy at which ε₁ rises through zero with an ε₂ under 2, or under 5 if that zero is sharp. The strongest peak of energy loss can lie far higher. Over 8 eV ε₁ often grazes zero, so the plasmon can be many eV wide, and another zero could have counted. Its energy hasn't been tested against measurement."], "structure": {"cell": {"a": 6.43, "c": 29.674}, "sites": [["Ba", "3a", 0, 0, 0], ["Ba", "6c", 0, 0, 0.1418], ["Mg", "6c", 0, 0, 0.3355], ["In", "3b", 0, 0, 0.5], ["In", "18h", 0.1628, 0.8372, 0.2527]], "relaxed_in": "r²SCAN", "starting_structure": "a calculated one from the Alexandria database"}, "values": {"unscreened_plasma_energy_of_free_electrons_eV": 4.36, "least_unscreened_plasma_energy_over_polarisations_eV": 3.83, "polarisation_of_plasmon_and_onset": "across c", "lowest_plasmon_eV": 10.41, "interband_onset_eV": null, "reflectance_percent": {"450 nm": 65, "550 nm": 65, "633 nm": 65, "650 nm": 66}, "permittivity_at_633_nm": {"ε1": -10, "ε2": 20}, "interband_ε2": {"0.5 eV": 71, "0.75 eV": 56, "1 eV": 42, "1.25 eV": 36, "1.5 eV": 30, "2 eV": 19, "3 eV": 9.5, "5 eV": 3.6}, "plasmonic_quality_−ε1/ε2_at_633_nm": 0.51, "colour_CIELAB": {"L*": 84, "a*": -1, "b*": 0, "C*": 1}, "sunlight_absorbed_by_an_opaque_piece_percent": 32, "daylight_through_a_10_nm_film_percent": 22, "width_of_hyperbolic_range_eV": 0.0, "absorption_of_a_small_sphere_in_water_um2_per_um3": {"400 to 700 nm": 16, "700 to 1350 nm": 4.1}, "mean_interband_ε2_from_800_to_2500_nm": 45}, "ground_state": {"method": "r²SCAN", "program": "dft", "energy_above_hull_meV_per_atom": 60, "magnetic_order": "none"}, "notes_on_the_results": {"notes": ["The free electrons' plasma energy is 4.36 eV (4.6 across c and 3.8 along c). The plasmon is given for light polarised across c, where the crystal conducts best. With the transitions between bands, the lowest plasmon lies at 10.41 eV, where that polarisation's ε₁ rises through zero and ε₂, with the free electrons' part, is 0.23.", "For light polarised across c, the ε₂ of the transitions between bands is already over 1 at 0.3 eV, the lowest energy that is looked at, so no onset is given. A clear window, in which it stays under 1 just above the plasmon, is looked for only where the plasmon lies under 5 eV.", "At 633 nm, depending on the polarisation, it reflects 62% across c and 70% along c, a contrast of 7 points by the unrounded values.", "The absorption of a small sphere of it in water has no strong, clear peak between 0.5 and 5 eV, but rises to 137 μm² per μm³ by 5 eV. The sphere's plasmon needs ε₁ near −3.5 and a small ε₂.", "From 1.03 eV to 1.15 eV, ε₁ is negative for one polarisation and positive for another. But to count as hyperbolic it has to be larger in size than ε₂ in both, and no such range is 0.05 eV wide. Within that stretch it comes nearest at 1.08 eV, where ε is −22 + 39i across c and 1.3 + 47i along c."]}, "run_times": {"this_property": ["r²SCAN single point with independent-particle optics (12 atoms, 196 k-points, 185 bands, k·p interpolation between the k-points): 2.0 min on 4 vCPUs (AMD EPYC)."]}}